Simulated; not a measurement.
{"formula": "Ag2ZnMnO4", "space_group": "P2/m", "property": "altermagnetism and spin splitting", "method": {"name": "r²SCAN+U (U = 1.7 eV on Mn)", "program": "dft", "known_error": "Its classing of a given order agreed with a second analysis for all 137 antiferromagnets in our tests, so it is as sure as the calculated order and structure."}, "notes": ["The remaining notes are on the crystal's structure and ground state.", "In our tests on oxides, the gap in r²SCAN with a U missed measured ones by 0.5 eV on average, and was about as often too wide as too narrow.", "r²SCAN+U can choose the wrong magnetic order, or give one to a crystal that really has none."], "structure": {"cell": {"a": 5.283, "b": 2.961, "c": 6.43, "beta": 106.79}, "sites": [["Ag", "1a", 0, 0, 0], ["Ag", "1e", 0.5, 0.5, 0], ["Zn", "1f", 0, 0.5, 0.5], ["Mn", "1g", 0.5, 0, 0.5], ["O", "2m", 0.136, 0, 0.3385], ["O", "2n", 0.4173, 0.5, 0.6634]], "relaxed_in": "r²SCAN+U (U = 1.7 eV on Mn)", "starting_structure": "a calculated one, made by putting other elements into a structure from the Materials Project or the Crystallography Open Database and relaxing it with the learned potential PET-OMat"}, "values": {"is_altermagnet": false, "largest_spin_moment_within_a_sphere_μB": 2.71}, "ground_state": {"method": "r²SCAN+U", "program": "dft", "energy_above_hull_meV_per_atom": 0, "magnetic_order": "antiferromagnetic"}, "notes_on_the_results": {"notes": ["In the calculated order, spins are parallel out to 2.96 Å, and opposed in all of the Mn–Mn pairs at 5.28 Å and in none at 5.92 Å. The real crystal's pattern can be another.", "It isn't an altermagnet, since a translation takes one spin's atoms to the other's, which makes the two spins' bands the same at every k-point. None of the orders that were searched is one."]}}